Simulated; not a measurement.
{"formula": "CoIr", "space_group": "C2/m", "property": "magnetic ground state among collinear orders", "method": {"name": "r²SCAN", "program": "dft", "known_error": "On metals of V to Ni other than oxides and halides in our tests, it told rightly whether a magnet has a net moment or is an antiferromagnet in 82 of 96, made strong magnets' net moments 14% too large on average, and gave moments to 13 of 22 that have no magnetic order. Its competing phases and elements may have used any of our builds. Put on one zero, their energies agreed within 0.13 meV per atom in nine of ten, but about one magnetic run in fifty ended in another state."}, "notes": ["The moments are spins alone, and a site's is that within a sphere whose radius is about 0.4 of its atom's shortest bond.", "The values with spin–orbit coupling rest on a further run, with no atom moved and the spins started along c. All the others leave it out.", "r²SCAN puts the magnetic metals Cr, Fe and Co too low in energy beside many of their compounds, so one that has been made can seem unstable, most of all where that element is among its competing phases.", "Plain r²SCAN's moments in the antiferromagnetic metals that we tested were about right where the measured ones are large, but 1 to 2 μB too high where those are about 2 μB or less. Plain r²SCAN also gives moments, small or large, to many metals that have no magnetic order."], "caution": "Some of these results are doubtful; see the notes after them.", "structure": {"cell": {"a": 8.678, "b": 2.666, "c": 4.452, "beta": 100.86}, "sites": [["Co", "4i", 0.1263, 0, 0.3802], ["Ir", "4i", 0.3754, 0, 0.1336]], "relaxed_in": "r²SCAN", "starting_structure": "a calculated one from the Alexandria database"}, "values": {"magnetic_order": "antiferromagnetic", "kind_of_order_is_decided_in_this_method": true, "net_moment_μB_per_formula_unit": 0.0, "site_moments_μB": {"Co": [1.9, -1.9], "Ir": [0.23, -0.23]}, "with_spin_orbit": {"sizes_of_spin_moments_μB": {"Co": 1.88, "Ir": 0.22}}, "without_it_on_the_same_k_points": {"sizes_of_spin_moments_μB": {"Co": 1.91, "Ir": 0.24}}, "list_of_orders": [{"order": "the ground state's order (spins opposed in none of the Co–Co pairs at 2.53 Å, none at 2.64 Å, all at 3.71 Å and none at 3.75 Å)", "energy_meV_per_magnetic_atom": -25}, {"order": "spins opposed in none of the Co–Co pairs at 2.53 Å, all at 2.64 Å, none at 3.71 Å and all at 3.75 Å", "energy_meV_per_magnetic_atom": -3.2}, {"order": "parallel spins", "energy_meV_per_magnetic_atom": 0}, {"order": "spins opposed in none of the Co–Co pairs at 2.53 Å, all at 2.64 Å, all at 3.71 Å and all at 3.75 Å", "energy_meV_per_magnetic_atom": 39}, {"order": "spins opposed in all of the Co–Co pairs at 2.53 Å, all at 2.64 Å, none at 3.71 Å and all at 3.75 Å", "energy_meV_per_magnetic_atom": 43}]}, "ground_state": {"method": "r²SCAN", "program": "dft", "energy_above_hull_meV_per_atom": 59}, "notes_on_the_results": {"notes": ["By their coarse meshes of k-points, the list's energies can be several meV off.", "Another structure of this formula, one from the Materials Project in space group P-6m2, lies 48 meV per atom below the crystal.", "Spins are parallel out to 2.67 Å, and opposed in all of the Co–Co pairs at 3.67 Å and in none at 3.73 Å. The spins form (001) layers 1.1 to 3.3 Å apart, two up and two down.", "This is the lowest state found from 13 collinear starts. The list's distances and energies, per Co, are from rougher runs with fewer k-points, on the structure relaxed from parallel spins. With the two compared states relaxed and with the full k-points, this state lies 31 meV per Co below parallel spins. The list leaves out further states, from +59 up."]}}